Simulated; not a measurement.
{"formula": "ScNiAl4", "space_group": "Pmma", "property": "orbital make-up of the electronic states", "method": {"name": "r²SCAN, with Löwdin's projections of the states", "program": "our DFT code", "known_error": "In our tests on 61 crystals, our DFT code and VASP agreed within 0.05 eV on a centre and 1 point on a share nine times in ten, but another choice of orbitals often changes a share by 10 to 60% of itself, and typically moves a centre by 0.1 eV, or by 0.3 for an early metal's d and 0.7 for a metal's p."}, "notes": ["Our DFT code projects the states on free atoms' orbitals, made orthogonal by Löwdin's method, and our own script averages over energy, so counts and shares are approximate.", "A shell's centre is the mean energy of the middle 80% of its filled states, over all its element's atoms, and its marks are the means around their 10% and 90% points. Its count includes its share of the bonds, so a formally empty shell has one too.", "Energies are from the Fermi level, and states are counted down to −12 eV, or −17 for Sc 3d and Al 3p. A shell may have gaps between its marks, so its centre is a mean and needn't be a level. Weight in a distant band can pull a mark far out, and the centre too.", "Densities of states are of both spins, and are converged to about 5%, except beside narrow peaks and in dips. Those at the Fermi level are averaged over about 0.1 eV, so beside a steep edge they take in its tail.", "The rest of the states lies in shells that aren't named, such as most elements' outer s, or in no orbital, as between the atoms. Most metals' empty p shells aren't projected on, so their neighbours' counts and shares take in part of that weight.", "The d shell of Sc is wide enough to take in part of the neighbours' states, so its weight in the filled states and at the Fermi level can be too high."], "caution": "The crystal's structure or ground state is in some doubt; see the notes after the results.", "values": {"filled_shells": {"Sc 3d": {"electrons_per_atom": 2.0, "centre_eV": -2.05, "lower_mark_eV": -5.3, "upper_mark_eV": -0.2}, "Ni 3d": {"electrons_per_atom": 8.9, "centre_eV": -3.05, "lower_mark_eV": -4.3, "upper_mark_eV": -1.8}, "Al 3p": {"electrons_per_atom": 2.3, "centre_eV": -4.11, "lower_mark_eV": -8.3, "upper_mark_eV": -1.2}}, "states_at_the_fermi_level_per_eV_per_atom": 0.57, "mean_states_per_eV_per_atom_in_ranges_from_the_fermi_level": {"−1.5 to 0 eV": 0.31, "−0.3 to 0 eV": 0.49, "0 to 0.3 eV": 0.65, "0 to 1.5 eV": 0.55}, "shares_at_the_fermi_level_percent": {"Sc 3d": 40, "Al 3p": 29, "Ni 3d": 14, "the rest": 17}, "states_at_the_fermi_level_per_eV_per_atom_of_its_element": {"Sc 3d": 1.34, "Ni 3d": 0.49, "Al 3p": 0.24}}, "structure": {"cell": {"a": 7.597, "b": 3.862, "c": 6.557}, "sites": [["Sc", "2e", 0.25, 0, 0.3776], ["Ni", "2e", 0.25, 0, 0.8034], ["Al", "2a", 0, 0, 0], ["Al", "2f", 0.25, 0.5, 0.0513], ["Al", "4j", 0.068, 0.5, 0.6857]], "relaxed_in": "r²SCAN", "starting_structure": "a calculated one from the Alexandria database"}, "ground_state": {"method": "r²SCAN", "program": "our DFT code", "energy_above_hull_meV_per_atom": 93, "magnetic_order": "none"}, "notes_on_the_results": {"notes": ["Within 1.5 eV of the Fermi level the density of states, per eV and atom and averaged over about 0.1 eV, is highest (0.67) at +0.20 eV. Within 1.5 eV of the Fermi level it is lowest (0.17) at −0.75 eV.", "The remaining notes are on the crystal's structure and ground state.", "Another structure of this formula, one built by analogy with a form of LuNiAl₄, in space group Cmcm, lies 61 meV per atom below the crystal."]}, "run_times": {"this_property": ["Our DFT code, r²SCAN single point with density of states (12 atoms, 270 k-points, 1,530-point k-mesh for the density of states): 32 s on 16 vCPUs (Intel Xeon)."]}}